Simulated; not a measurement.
{"material": "amorphous Ge₁₉Te₄₃S₃₈", "nominal_atomic_percent": {"Ge": 19.0, "S": 38.0, "Te": 43.0}, "how_its_cells_were_made": "A learned potential (a NEP) cooled 6 melts of about 100 atoms (starting temperature 1200 K) at 0.7 K/ps, under 0.3 GPa, and another, PET-MAD, annealed them. VASP, in r²SCAN+rVV10 without spin, then relaxed each glass's atoms and volume at 0 K. The melts were cooled under a load, which was chosen to bring six trial glasses near their measured densities. So fast a quench leaves more disorder than a real glass has, and the composition may really crystallise or unmix.", "caution": "Some of these results are doubtful; see the notes after them.", "cell": "Number 2 of 6. One cell's values scatter about the glass's.", "atoms_in_the_cell": {"Ge": 19, "S": 38, "Te": 43}, "structure": {"method": "A learned potential's quench, last relaxed in r²SCAN+rVV10 by our DFT code.", "cubic_cell_side_angstrom": 14.632, "positions_angstrom": {"Ge": [[11.29, 1.38, 4.31], [5.6, 10.41, 5.85], [2.23, 9.44, 11.57], [8.87, 14.42, 1.96], [10.12, 3.07, 7.08], [3.68, 12.06, 11.54], [6.02, 10.29, 2.46], [1.77, 12.71, 2.16], [2.08, 13.68, 5.61], [13.37, 3.0, 8.69], [1.05, 2.41, 6.15], [2.22, 3.27, 9.2], [3.57, 12.53, 7.88], [6.89, 3.57, 6.03], [4.21, 12.5, 0.47], [8.24, 12.0, 4.41], [5.65, 3.97, 9.59], [11.49, 12.61, 3.33], [7.53, 1.31, 8.59]], "S": [[1.74, 8.29, 13.45], [4.42, 9.97, 11.9], [8.95, 3.02, 8.97], [1.38, 12.98, 7.63], [4.19, 13.57, 13.11], [3.62, 4.81, 10.05], [8.43, 14.07, 9.16], [4.45, 13.26, 9.81], [6.85, 1.4, 6.46], [7.23, 11.83, 6.4], [6.9, 5.1, 11.07], [2.64, 11.0, 0.92], [14.09, 1.38, 7.32], [10.26, 12.74, 1.5], [12.74, 14.36, 3.91], [7.38, 13.85, 3.54], [4.25, 13.77, 6.17], [1.51, 11.57, 11.33], [12.89, 10.98, 2.68], [7.87, 0.32, 0.07], [0.36, 4.52, 8.99], [6.26, 11.75, 0.75], [5.74, 1.79, 9.88], [1.37, 12.03, 4.28], [0.01, 13.48, 1.15], [11.87, 4.35, 7.64], [10.34, 12.09, 5.16], [1.47, 0.9, 4.54], [12.81, 2.17, 10.63], [3.01, 2.55, 7.23], [9.0, 4.24, 5.54], [10.54, 1.0, 6.38], [8.15, 10.15, 3.16], [4.67, 11.19, 3.98], [6.06, 4.93, 7.62], [9.8, 1.68, 2.66], [3.63, 13.99, 2.06], [4.13, 10.38, 7.55]], "Te": [[9.02, 7.07, 8.78], [11.97, 0.64, 13.88], [13.97, 8.16, 13.51], [3.99, 2.21, 0.79], [12.73, 11.32, 11.43], [2.46, 8.28, 5.25], [14.27, 2.28, 1.77], [5.28, 4.18, 4.11], [0.99, 7.82, 2.98], [7.65, 10.98, 9.55], [13.2, 9.75, 4.69], [9.95, 3.88, 12.52], [9.16, 10.08, 13.47], [6.86, 8.37, 9.93], [7.63, 7.02, 1.47], [12.25, 8.23, 8.41], [10.93, 9.41, 10.66], [11.76, 3.35, 14.55], [0.95, 0.73, 14.29], [5.07, 8.05, 1.6], [11.63, 7.46, 4.0], [1.38, 3.23, 12.7], [6.93, 3.8, 13.13], [9.58, 0.28, 12.7], [12.49, 12.97, 9.27], [12.49, 3.63, 3.92], [2.02, 1.31, 10.81], [4.0, 4.29, 13.51], [0.48, 4.69, 5.14], [13.5, 6.18, 11.63], [6.24, 7.9, 5.61], [2.5, 5.8, 1.8], [10.96, 0.56, 9.85], [6.41, 2.62, 1.99], [1.8, 7.92, 9.5], [7.78, 7.66, 13.4], [8.88, 8.29, 6.29], [7.41, 11.73, 12.18], [2.94, 5.77, 6.23], [11.16, 7.64, 1.4], [0.01, 9.53, 8.22], [0.15, 4.81, 0.76], [10.82, 6.67, 12.31]]}}, "density": {"method": "The volume that VASP's r²SCAN+rVV10 gave after the learned potential's quench.", "known_error": "It was about 4% under the measured density in 32 chalcogenide glasses and films.", "g_per_cm3": 4.29}, "thermal_conductivity": {"method": "Calculated by the harmonic theory of Allen and Feldman, in r²SCAN+rVV10 without spin, by our plane-wave PAW DFT code. That relaxed the cell's atoms again at its volume, to 0.003 eV/Å, and found its force constants by perturbation theory, at 300 eV and Γ. They were interpolated to 4×4×4 wavevectors. The long-ranged forces of the Born charges are left out in this cell, where the filled and empty levels at that k-point, which may be a defect's, lie within 0.5 eV, and the levels there are smeared by 0.05 eV. A mode's diffusivity sums its couplings to the others by the heat flux, and we gave that sum's delta function a Gaussian's standard deviation of 0.44 meV, which is four spacings of the lower half of the modes. The modes have Bose–Einstein statistics, and the structure is frozen at every temperature. Anharmonicity, the long free paths of sound waves, any electrons' heat and a film's interfaces are left out.", "known_error": "It usually reads low, and it failed its check on changes. For about 35 chalcogenide glasses and films at room temperature, it gave a median of about 0.75 of the measured value, and 0.6 to 1.15 for eight in ten. Most bulk selenides read about 0.7, as did Ge₂Sb₂Te₅, the best-measured film, while one laboratory's films and two Te-rich glasses mostly read high. It followed the changes among bulk Ge–Ga–Se glasses, but among like tellurides it did worse than assuming none. Other temperatures are unchecked, and many such glasses soften or crystallise below 600 K.", "cautions": ["Some of these results are doubtful; see the notes after them."], "at_300_k_w_per_m_k": 0.14, "along_x_y_and_z_at_300_k_w_per_m_k": [0.167, 0.0951, 0.159], "by_temperature_w_per_m_k": {"100 K": 0.124, "150 K": 0.133, "200 K": 0.137, "250 K": 0.139, "300 K": 0.14, "400 K": 0.142, "500 K": 0.143, "600 K": 0.143}, "notes_on_the_results": {"cautions": ["In this cell, some interpolated modes away from Γ are imaginary, and are left out."]}}, "notes_on_the_results": {"caution": ["Some or all of this glass's cells have partly unmixed, into domains about as wide as a cell. So the values can depend on the cell's size, and needn't be a uniform glass's. "]}, "run_times": ["r²SCAN+rVV10 relaxation, perturbation theory and Allen–Feldman sums in our DFT code (100 atoms): 792 s on 16 vCPUs (AMD EPYC)."]}